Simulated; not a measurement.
{"formula": "Nb2Ru3Si2", "space_group": "R3m", "property": "dielectric response", "method": {"name": "r²SCAN perturbation theory, at 0 K", "program": "dft", "known_error": "In our tests against measurements, in r²SCAN, electronic permittivities over 5, in transition metals' compounds, were typically 16% too high (12 crystals), and static ones over 40 were from 6 to 130% too high, the largest worst (8, mostly measured at room temperature)."}, "notes": ["The indices and the reflectance, at normal incidence, hold well below the gap and above the vibrations, and the polarisability is by Clausius and Mossotti's relation. A single permittivity is a mean over directions, and the single index and the reflectance follow from the mean electronic permittivity. The principal indices are listed lowest first, and the birefringence is their spread.", "Tensors have x along a and y in the plane of a and b, and a Born tensor is that of the atom at its site's listed position, with a row for each direction of the field. An element's sites are numbered in the structure's order.", "The listed frequencies are harmonic, at Γ and transverse, with each degenerate set given once. Stability away from Γ wasn't calculated.", "The static permittivity is for a cell that keeps its shape, so it leaves out any part from a piezoelectric strain.", "The remaining notes are on the crystal's structure and ground state.", "In an intermetallic compound, boride, carbide or silicide of a transition metal, the gap in r²SCAN can be too wide as well as too narrow."], "caution": "Some of these results are doubtful; see the notes after them.", "values": {"static_permittivity": 54.3, "electronic_permittivity": 26.3, "ionic_permittivity": 27.9, "refractive_index": 5.13, "principal_refractive_indices": [5.051, 5.171, 5.171], "birefringence": 0.121, "reflectance_below_the_gap": 0.454, "electronic_polarisability_Å3_per_formula_unit": 22.9, "static_permittivity_tensor": [[56.8, 0, 0], [0, 56.8, 0], [0, 0, 49.2]], "electronic_permittivity_tensor": [[26.7, 0, 0], [0, 26.7, 0], [0, 0, 25.5]], "born_charges_e": [{"site": "Nb1", "mean": 6.07, "tensor": [[5.33, 0, 0], [0, 5.33, 0], [0, 0, 7.54]]}, {"site": "Nb2", "mean": 7.14, "tensor": [[8.23, 0, 0], [0, 8.23, 0], [0, 0, 4.94]]}, {"site": "Ru1", "mean": -7.39, "tensor": [[-7.52, 0, 0], [0, -7.52, 0], [0, 0, -7.13]]}, {"site": "Ru2", "mean": -7.82, "tensor": [[-7.79, 0, 0], [0, -7.79, 0], [0, 0, -7.89]]}, {"site": "Ru3", "mean": -4.79, "tensor": [[-5.13, 0, 0], [0, -5.13, 0], [0, 0, -4.1]]}, {"site": "Si1", "mean": 3.84, "tensor": [[4.32, 0, 0], [0, 4.32, 0], [0, 0, 2.9]]}, {"site": "Si2", "mean": 2.95, "tensor": [[2.56, 0, 0], [0, 2.56, 0], [0, 0, 3.74]]}], "infrared_active_frequencies_cm-1": [136, 191, 201, 227, 236, 240, 247, 260, 267, 271, 302, 325], "permittivity_that_each_adds": [0.84, 8.63, 3.15, 0.34, 1.86, 5.97, 0.0, 3.94, 0.24, 0.03, 2.69, 0.23], "other_optical_frequencies_cm-1": [], "highest_polar_longitudinal_frequency_cm-1": 352}, "structure": {"cell": {"a": 4.24, "c": 20.675}, "sites": [["Nb", "3a", 0, 0, 0], ["Nb", "3a", 0, 0, 0.4889], ["Ru", "3a", 0, 0, 0.1217], ["Ru", "3a", 0, 0, 0.6185], ["Ru", "3a", 0, 0, 0.871], ["Si", "3a", 0, 0, 0.2504], ["Si", "3a", 0, 0, 0.7412]], "relaxed_in": "r²SCAN", "starting_structure": "a calculated one from the Open Quantum Materials Database"}, "ground_state": {"method": "r²SCAN", "program": "dft", "energy_above_hull_meV_per_atom": 45, "magnetic_order": "none"}, "notes_on_the_results": {"notes": ["The k-mesh may be coarse for the vibrations. It wasn't refined further, since a small error in their forces would change the static permittivity by under 4%.", "The least direct gap is only 0.68 eV in r²SCAN, whose gaps are usually too narrow, so the electronic permittivity and the figures that grow with it may be too large. In our tests r²SCAN's ε∞ was 7% above measurement in GaAs, but 29% in Cu₂O, whose band edge has d states.", "Of the 27.9 that the ions add to the mean permittivity, 8.63 comes from the vibration at 191 cm⁻¹ (kinetic energy 50% Ru and 40% Nb), 5.97 from that at 240 cm⁻¹ (81% Ru and 16% Nb) and 3.94 from that at 260 cm⁻¹ (48% Nb, 31% Ru and 21% Si). The lowest vibration that adds 0.1 or more is at 136 cm⁻¹ (50% Ru and 47% Nb), and adds 0.84. The polar vibrations' mean frequency, weighted by what each adds and taken over inverse squares, is 216 cm⁻¹.", "The lowest optical vibration's kinetic energy is 50% Ru and 47% Nb, and the highest one's 89% Si.", "With so narrow a gap the electronic permittivity can be far off."]}, "run_times": {"this_property": ["r²SCAN DFPT Γ-point phonons, permittivity and Born charges with their ground state (7 atoms, 392 k-points, further k-points of its own for the field's response): 55 s on 16 vCPUs (Intel Xeon)."]}}